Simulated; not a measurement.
{"molecule": "ZnCl(NEtMe)", "what": "The cross section and rate for the ionisation of chloro(ethylmethylamido)zinc by electrons, with its polarisability, in the gas", "formula": "C3H8ClNZn", "ligands": {"NEtMe": "ethylmethylamido"}, "about": "Each species is calculated as one molecule in vacuum, in its lowest form found. Molecules are chosen to fill series, and some have never been made.", "series": ["The ions of MCl(NEtMe), in the gas", "The ions of Zn(NEtMe)X, in the gas", "The ions of ZnClX, in the gas", "The ions of ZnCl₂₋ₙ(NEtMe)ₙ, in the gas"], "method": {"structure": "The lowest form found of the neutral, a singlet, from starts that the learned potential OrbMol-v2 proposed. It was relaxed in ωB97X-D3(BJ), in PySCF.", "cross_section": "The binary-encounter-Bethe (BEB) model of Kim and Rudd (Phys. Rev. A 50, 3954), a formula with no fitted constant, on the binding and kinetic energies of Hartree–Fock orbitals from PySCF 2.15.1. Those are in def2-TZVP. The level with the largest share (99%) of the orbital that ωB97X-D3(BJ)'s ion lacks is moved to ωB97M-V's vertical ionisation energy, as is any that lies above that, and the others keep Hartree–Fock's energies, which are often too deep. The rates depend strongly on those levels, so they're rougher than the peak. It's the total over all the ions that a collision gives, but leaves out excitation followed by autoionisation. Orbitals of like energies are listed together. Atoms beyond Ne have that basis uncontracted, and SBKJC core potentials, after Huo and Kim (Chem. Phys. Lett. 319, 576). Ionisation from those cores is left out.", "on_G₀W₀'s_levels": "The same sum, on ωB97X-D3(BJ)'s orbitals in that basis, with their binding energies from PySCF's G₀W₀ (density-fitted, by analytic continuation), and with no level moved. Each estimates a band of the photoelectron spectrum, without spin–orbit coupling, though beyond about 20 eV a real band often breaks up into satellites. Levels that DFT puts deeper than 40 eV only keep DFT's energies, and are marked so. A level's make-up is Löwdin's, in the free atoms' orbitals.", "dipole_and_polarisability": "ωB97M-V without its VV10 term, in PySCF, with all electrons in x2c-TZVPPall and diffuse functions. The polarisability is the electronic part alone, from the dipole in small static fields."}, "checks_against_measurements": ["On 13 measured peak cross sections of main-group molecules (etchants, CO2 and halides of Si, Ga, Ge and Sn), BEB on Hartree–Fock's levels is off by a mean of 1.54 Å² (20.6%), and it misses the limits that were set beforehand (20% in values, 50% in their differences, and 85% of those with the right sign). Its mean signed error is -9.8%, and its largest is 3.71 Å². Its differences between related molecules are 38% off, and 10 of the 11 that are clearly not zero have the right sign. On those 13, BEB on G₀W₀'s levels is off by 22.7%, and misses the limits too. On 7 more (alcohols, oxides of nitrogen and C2H2), which are too few to judge, the two are off by 12.5% and 20.6%, or 16.1% and 19.5% with a rough value for SiMe4.", "The rates, and the cross sections away from the peak, aren't checked.", "On 240 measured photoelectron bands up to 20 eV, of 50 small closed-shell molecules with no metal (matched in order), G₀W₀ is off by a mean of 0.24 eV (1.6%) and at most 1.0 eV, which passes the limit of 3% that was set beforehand. On 58 measured first bands of closed shells, many with heavy atoms, G₀W₀ is off by a mean of 0.15 eV (1.3%) and at most 0.5 eV, which passes the limit of 3% that was set beforehand. Radicals' aren't checked.", "On 16 measured polarisabilities (of hydrides, halides, three metallocenes and OsO4), ωB97M-V is off by a mean of 0.31 Å³ (3.6%), which passes the limit of 6% that was set beforehand, as do its trends. It had no case like this one, so this counts as unchecked."], "vertical_ionisation_energy_eV": {"ωB97M-V": 7.99, "PBE0-D3(BJ)": 7.84, "r²SCAN-D4": 7.76, "B2GP-PLYP-D3(BJ)": 8.0, "CCSD(T)": 8.08}, "Hartree–Fock_orbitals_[binding_eV,kinetic_eV,electrons]": [[9.1, 44.2, 2, "moved to the ionisation energy"], [12.1, 25.6, 4], [12.3, 40.2, 2], [13.5, 34.1, 2], [13.6, 28.7, 2], [13.6, 38.1, 2], [14.5, 31.8, 2], [15.5, 27.0, 2], [16.4, 35.6, 2], [16.9, 34.9, 2], [17.3, 26.4, 2], [21.1, 141.0, 2], [22.4, 297.1, 8], [22.7, 159.1, 2], [24.3, 50.8, 2], [27.6, 37.7, 2], [28.7, 20.7, 2], [32.1, 47.2, 2], [107.0, 151.1, 6], [159.2, 79.2, 2], [306.0, 436.0, 6], [422.5, 601.9, 2]], "BEB_cross_section_Å²": {"8 eV": 0.00216, "10 eV": 0.373, "12 eV": 0.725, "15 eV": 2.21, "20 eV": 5.56, "30 eV": 10.5, "50 eV": 14.8, "70 eV": 15.8, "100 eV": 15.6, "200 eV": 12.7, "500 eV": 7.74, "1000 eV": 4.81}, "its_peak": {"eV": 78, "Å²": 15.9}, "BEB_rate_coefficient_for_Maxwellian_electrons_m³_per_s": {"kT = 2 eV": {"value": 5e-16, "with_the_methods'_highest_and_lowest_ionisation_energies": [4.8e-16, 5.7e-16]}, "kT = 3 eV": {"value": 3.4e-15, "with_the_methods'_highest_and_lowest_ionisation_energies": [3.3e-15, 3.7e-15]}, "kT = 5 eV": {"value": 2.1e-14, "with_the_methods'_highest_and_lowest_ionisation_energies": [2.1e-14, 2.2e-14]}, "kT = 10 eV": {"value": 1.1e-13, "with_the_methods'_highest_and_lowest_ionisation_energies": [1.1e-13, 1.1e-13]}}, "on_G₀W₀'s_levels": {"G₀W₀_levels_[binding_eV,kinetic_eV,electrons,make-up]": [[8.2, 47.8, 2, "73% N 2p"], [11.5, 29.3, 4, "96% Cl 3p"], [11.6, 42.1, 2, "39% N 2p"], [12.8, 38.6, 2, "64% C 2p, 20% H 1s"], [12.9, 29.5, 2, "52% C 2p, 45% H 1s"], [12.9, 48.6, 2, "58% Cl 3p"], [13.7, 32.2, 2, "50% C 2p, 33% H 1s"], [14.6, 28.6, 2, "57% C 2p, 33% H 1s"], [15.3, 53.6, 2, "50% C 2p, 20% H 1s"], [15.7, 53.1, 2, "51% C 2p"], [16.1, 35.8, 2, "58% C 2p, 25% H 1s"], [17.6, 279.7, 4, "92% Zn 3d"], [17.7, 258.7, 4, "84% Zn 3d"], [17.7, 304.3, 2, "100% Zn 3d"], [19.9, 59.3, 2, "24% H 1s, 22% C 2p"], [21.6, 41.9, 2, "39% C 2s, 32% H 1s"], [24.3, 18.3, 2, "91% Cl 3s"], [24.3, 38.2, 2, "52% C 2s, 26% H 1s"], [27.4, 47.4, 2, "42% N 2s, 30% C 2s"], [91.2, 150.5, 6, "100% Zn 3p", "DFT's"], [138.5, 78.8, 2, "99% Zn 3s", "DFT's"], [280.0, 435.5, 6, "99% C 1s", "DFT's"], [391.7, 601.4, 2, "100% N 1s", "DFT's"]], "BEB_cross_section_Å²": {"10 eV": 0.285, "12 eV": 0.739, "15 eV": 2.5, "20 eV": 6.17, "30 eV": 11.6, "50 eV": 16.2, "70 eV": 17.3, "100 eV": 17.0, "200 eV": 13.9, "500 eV": 8.55, "1000 eV": 5.32}, "its_peak": {"eV": 78, "Å²": 17.3}, "BEB_rate_coefficient_for_Maxwellian_electrons_m³_per_s": {"kT = 2 eV": 4.9e-16, "kT = 3 eV": 3.6e-15, "kT = 5 eV": 2.3e-14, "kT = 10 eV": 1.2e-13}, "agreement": "Its first level, at 8.25 eV, is 3% above ωB97M-V's vertical ionisation energy. Its peak is 9% above that on Hartree–Fock's levels, and its rate at kT = 3 eV is 6% above theirs."}, "in_ωB97M-V": {"dipole_moment_D": 2.41, "mean_polarisability_Å³": 12.8}, "atoms_in_ωB97X-D3(BJ)_Å": "Zn 0.000 0.000 0.000; Cl 1.700 -0.431 1.147; C -2.194 -1.889 -0.499; C -2.500 -0.577 -1.207; N -1.452 0.399 -0.995; C -1.689 1.669 -1.645; H -2.101 -1.737 0.592; H -1.252 -2.330 -0.873; H -2.988 -2.633 -0.658; H -3.473 -0.184 -0.844; H -2.634 -0.770 -2.292; H -1.779 1.560 -2.745; H -2.623 2.148 -1.289; H -0.866 2.375 -1.453", "run_times": ["ωB97X-D3(BJ) relaxations of a neutral species, with its vibrations, and its single points in four functionals and with spin–orbit coupling, and its ions at that structure, its Hartree–Fock orbitals and its dipole in small fields, in PySCF (14 atoms): 584 s on 8 vCPUs (Intel Xeon).", "ωB97X-D3(BJ) single points of a neutral and its cation, with the neutral's Hartree–Fock orbitals and G0W0 levels, in PySCF (14 atoms): 80 s on 4 vCPUs (AMD EPYC)."]}